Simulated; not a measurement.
{"formula": "AlVO4", "space_group": "P2/c", "property": "infrared spectrum", "method": {"name": "r²SCAN, from the harmonic vibrations at Γ and the Born charges", "program": "dft", "known_error": "In our tests of r²SCAN on 200 measured infrared and Raman lines of 41 crystals, half of the frequencies were within 1.6% and nine in ten within 7%, soft ones worst, but no intensity was compared with a measurement."}, "notes": ["By symmetry, the optical modes are 8Ag + 10Bg, seen in Raman spectra alone; and 7Au + 8Bu, seen in infrared spectra alone.", "Only a few kinds of bond are examined in naming a mode's motion, so it may also stretch others.", "The lines are at their harmonic, transverse frequencies. Stability away from Γ wasn't calculated. Intensities are areas, averaged over directions and for a mole of the formula as it's written. A relative one has the largest as 100, and is null where symmetry forbids the line. Brackets give the direction of the field that is absorbed. Only the main shares of the kinetic energy are given.", "The remaining notes are on the crystal's structure and ground state.", "The gap in r²SCAN is typically 20 to 30% too narrow, by our tests."], "caution": "Some of these results are doubtful; see the notes after them.", "structure": {"cell": {"a": 4.346, "b": 5.354, "c": 4.693, "beta": 90.03}, "sites": [["Al", "2e", 0, 0.1626, 0.25], ["V", "2f", 0.5, 0.6771, 0.25], ["O", "4g", 0.2325, 0.1203, 0.5881], ["O", "4g", 0.2721, 0.3807, 0.0736]], "relaxed_in": "r²SCAN", "starting_structure": "a guess, made by putting other elements into a known structure and scaling its cell"}, "values": {"infrared_active_lines": 15, "strongest_line_cm-1": 223, "its_intensity_km_per_mol": 1697, "total_intensity_km_per_mol": 9756, "highest_polar_longitudinal_frequency_cm-1": 871, "lines": [{"frequency_cm-1": 127, "symmetry": "Bg", "relative_intensity": null, "raman_active": true, "kinetic_energy": "V 74%, O 15%", "motion": "stretches V–O"}, {"frequency_cm-1": 223, "symmetry": "Bu (⊥ b)", "relative_intensity": 100, "raman_active": false, "kinetic_energy": "O 58%, V 39%", "motion": "stretches V–O"}, {"frequency_cm-1": 233, "symmetry": "Ag", "relative_intensity": null, "raman_active": true, "kinetic_energy": "V 56%, Al 27%, O 17%"}, {"frequency_cm-1": 264, "symmetry": "Bu (⊥ b)", "relative_intensity": 53, "raman_active": false, "kinetic_energy": "O 75%, Al 22%"}, {"frequency_cm-1": 269, "symmetry": "Bg", "relative_intensity": null, "raman_active": true, "kinetic_energy": "O 89%"}, {"frequency_cm-1": 290, "symmetry": "Bg", "relative_intensity": null, "raman_active": true, "kinetic_energy": "Al 48%, V 32%, O 21%"}, {"frequency_cm-1": 343, "symmetry": "Bu (⊥ b)", "relative_intensity": 20, "raman_active": false, "kinetic_energy": "O 84%"}, {"frequency_cm-1": 345, "symmetry": "Bg", "relative_intensity": null, "raman_active": true, "kinetic_energy": "Al 57%, O 25%, V 18%"}, {"frequency_cm-1": 360, "symmetry": "Au (∥ b)", "relative_intensity": 90, "raman_active": false, "kinetic_energy": "O 54%, Al 41%", "motion": "stretches Al–O"}, {"frequency_cm-1": 368, "symmetry": "Ag", "relative_intensity": null, "raman_active": true, "kinetic_energy": "Al 48%, O 47%"}, {"frequency_cm-1": 373, "symmetry": "Ag", "relative_intensity": null, "raman_active": true, "kinetic_energy": "O 74%, V 20%"}, {"frequency_cm-1": 377, "symmetry": "Au (∥ b)", "relative_intensity": 15, "raman_active": false, "kinetic_energy": "O 60%, V 35%"}, {"frequency_cm-1": 378, "symmetry": "Bu (⊥ b)", "relative_intensity": 24, "raman_active": false, "kinetic_energy": "Al 62%, O 23%"}, {"frequency_cm-1": 391, "symmetry": "Bg", "relative_intensity": null, "raman_active": true, "kinetic_energy": "O 91%"}, {"frequency_cm-1": 409, "symmetry": "Au (∥ b)", "relative_intensity": 3, "raman_active": false, "kinetic_energy": "O 60%, Al 25%"}, {"frequency_cm-1": 432, "symmetry": "Ag", "relative_intensity": null, "raman_active": true, "kinetic_energy": "O 96%", "motion": "stretches Al–O"}, {"frequency_cm-1": 454, "symmetry": "Bg", "relative_intensity": null, "raman_active": true, "kinetic_energy": "O 64%, V 27%"}, {"frequency_cm-1": 466, "symmetry": "Bu (⊥ b)", "relative_intensity": 59, "raman_active": false, "kinetic_energy": "O 48%, Al 48%", "motion": "stretches Al–O"}, {"frequency_cm-1": 495, "symmetry": "Bg", "relative_intensity": null, "raman_active": true, "kinetic_energy": "O 72%, Al 27%", "motion": "stretches Al–O"}, {"frequency_cm-1": 499, "symmetry": "Ag", "relative_intensity": null, "raman_active": true, "kinetic_energy": "O 98%"}, {"frequency_cm-1": 515, "symmetry": "Bu (⊥ b)", "relative_intensity": 73, "raman_active": false, "kinetic_energy": "O 82%, V 18%", "motion": "stretches V–O"}, {"frequency_cm-1": 522, "symmetry": "Au (∥ b)", "relative_intensity": 27, "raman_active": false, "kinetic_energy": "O 96%"}, {"frequency_cm-1": 529, "symmetry": "Bg", "relative_intensity": null, "raman_active": true, "kinetic_energy": "O 53%, Al 28%, V 18%", "motion": "stretches Al–O"}, {"frequency_cm-1": 539, "symmetry": "Ag", "relative_intensity": null, "raman_active": true, "kinetic_energy": "O 85%"}, {"frequency_cm-1": 560, "symmetry": "Bu (⊥ b)", "relative_intensity": 36, "raman_active": false, "kinetic_energy": "O 85%", "motion": "stretches Al–O"}, {"frequency_cm-1": 562, "symmetry": "Au (∥ b)", "relative_intensity": 8, "raman_active": false, "kinetic_energy": "O 86%", "motion": "stretches Al–O and V–O"}, {"frequency_cm-1": 627, "symmetry": "Au (∥ b)", "relative_intensity": 5, "raman_active": false, "kinetic_energy": "O 99%", "motion": "stretches Al–O and V–O"}, {"frequency_cm-1": 662, "symmetry": "Bu (⊥ b)", "relative_intensity": 53, "raman_active": false, "kinetic_energy": "O 55%, V 36%", "motion": "stretches V–O"}, {"frequency_cm-1": 664, "symmetry": "Bg", "relative_intensity": null, "raman_active": true, "kinetic_energy": "O 91%", "motion": "stretches Al–O and V–O"}, {"frequency_cm-1": 696, "symmetry": "Ag", "relative_intensity": null, "raman_active": true, "kinetic_energy": "O 91%", "motion": "stretches V–O"}, {"frequency_cm-1": 758, "symmetry": "Au (∥ b)", "relative_intensity": 8, "raman_active": false, "kinetic_energy": "O 100%", "motion": "stretches V–O"}, {"frequency_cm-1": 763, "symmetry": "Bg", "relative_intensity": null, "raman_active": true, "kinetic_energy": "O 80%, V 17%", "motion": "stretches V–O"}, {"frequency_cm-1": 857, "symmetry": "Ag", "relative_intensity": null, "raman_active": true, "kinetic_energy": "O 92%", "motion": "stretches V–O"}]}, "ground_state": {"method": "r²SCAN", "program": "dft", "energy_above_hull_meV_per_atom": 63, "magnetic_order": "none"}, "notes_on_the_results": {"notes": ["The second strongest line, at 360 cm⁻¹, is 90% as strong as the strongest, so a small error could make them change places.", "The Born charges, as means over directions and each element's atoms, are 4.10 for Al, 5.82 for V and −2.48 for O. A line's dipole needn't follow from the mean Born charges, since their principal values run from 4.60 to 7.67 for V and from −4.49 to −1.12 for O.", "The remaining notes are on the crystal's structure and ground state.", "The crystal lies 63 meV per atom above another structure of this formula, one from the Materials Project in space group P-1."]}, "run_times": {"this_property": ["r²SCAN DFPT Γ-point phonons, permittivity and Born charges with their ground state (12 atoms, 150 k-points, further k-points of its own for the field's response): 21 s on 16 vCPUs (Intel Xeon)."]}}